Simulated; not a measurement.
{"formula": "Tl2Se3O7", "space_group": "P-1", "property": "electric field gradients and quadrupole couplings", "method": {"name": "r²SCAN", "program": "dft", "known_error": "In our tests on 74 crystals, 83 quadrupole couplings of various elements lay typically 10% from the measured ones, and within 25% four times in five, though small ones can be far off."}, "notes": ["The gradients are for atoms at rest. Vzz is the tensor's principal value of largest size. A coupling is the size of eQVzz/h, for the isotope's tabulated quadrupole moment Q (Stone, IAEA, INDC(NDS)-0833, 2021). A site's number counts its element's sites in the structure's order.", "Spin–orbit coupling is left out, which can move the gradients at and beside Tl. In our tests it moved some heavy elements' by next to nothing, and Bi's in Bi₂Se₃ by over half.", "We haven't compared a gradient at Tl1 and Tl2 with measurement, so the known error doesn't cover it.", "The remaining notes are on the crystal's structure and ground state.", "The gap in r²SCAN is typically 20 to 30% too narrow, by our tests."], "caution": "Some of these results are doubtful; see the notes after them.", "values": {"sites": {"Tl1": {"Vzz_1e21_V_per_m2": -12.6, "asymmetry": 0.04}, "Tl2": {"Vzz_1e21_V_per_m2": 4.66, "asymmetry": 0.58}, "Se1": {"Vzz_1e21_V_per_m2": -37.9, "asymmetry": 0.67}, "Se2": {"Vzz_1e21_V_per_m2": -38.5, "asymmetry": 0.26}, "Se3": {"Vzz_1e21_V_per_m2": -39.7, "asymmetry": 0.7}, "O1": {"Vzz_1e21_V_per_m2": 13.9, "asymmetry": 0.82, "Vzz_axis": "at 22° to its shortest bond (to Se)", "isotope": "17O", "quadrupole_coupling_size_MHz": 8.63, "highest_NQR_line_MHz": 2.35}, "O2": {"Vzz_1e21_V_per_m2": 13.2, "asymmetry": 0.24, "Vzz_axis": "towards a neighbouring Se", "isotope": "17O", "quadrupole_coupling_size_MHz": 8.19, "highest_NQR_line_MHz": 2.43}, "O3": {"Vzz_1e21_V_per_m2": 13.4, "asymmetry": 0.07, "Vzz_axis": "towards a neighbouring Se", "isotope": "17O", "quadrupole_coupling_size_MHz": 8.27, "highest_NQR_line_MHz": 2.48}, "O4": {"Vzz_1e21_V_per_m2": 13.6, "asymmetry": 0.31, "Vzz_axis": "towards a neighbouring Se", "isotope": "17O", "quadrupole_coupling_size_MHz": 8.4, "highest_NQR_line_MHz": 2.47}, "O5": {"Vzz_1e21_V_per_m2": 14.4, "asymmetry": 0.78, "Vzz_axis": "at 21° to its shortest bond (to Se)", "isotope": "17O", "quadrupole_coupling_size_MHz": 8.91, "highest_NQR_line_MHz": 2.44}, "O6": {"Vzz_1e21_V_per_m2": 13.9, "asymmetry": 0.17, "Vzz_axis": "towards a neighbouring Se", "isotope": "17O", "quadrupole_coupling_size_MHz": 8.62, "highest_NQR_line_MHz": 2.57}, "O7": {"Vzz_1e21_V_per_m2": 15.2, "asymmetry": 0.03, "Vzz_axis": "towards a neighbouring Se", "isotope": "17O", "quadrupole_coupling_size_MHz": 9.41, "highest_NQR_line_MHz": 2.82}}}, "structure": {"cell": {"a": 6.816, "b": 7.601, "c": 11.074, "alpha": 65.11, "beta": 65.57, "gamma": 65.36}, "sites": [["Tl", "2i", 0.0643, 0.388, 0.3274], ["Tl", "2i", 0.3415, 0.3669, 0.928], ["Se", "2i", 0.1392, 0.891, 0.2539], ["Se", "2i", 0.3337, 0.9404, 0.8197], ["Se", "2i", 0.474, 0.2683, 0.5273], ["O", "2i", 0.1064, 0.8968, 0.8073], ["O", "2i", 0.1763, 0.7165, 0.1867], ["O", "2i", 0.2084, 0.3504, 0.5238], ["O", "2i", 0.3325, 1.0048, 0.1407], ["O", "2i", 0.4891, -0.004, 0.6397], ["O", "2i", 0.4672, 0.3589, 0.6425], ["O", "2i", 0.5221, 0.2985, 0.1293]], "relaxed_in": "r²SCAN", "starting_structure": "a guess, made by putting other elements into another crystal's structure, and relaxing or resizing it with learned potentials"}, "ground_state": {"method": "r²SCAN", "program": "dft", "energy_above_hull_meV_per_atom": 0, "magnetic_order": "none"}, "notes_on_the_results": {"notes": ["By Löwdin's projections, O1's p orbital along the axis of Vzz holds 1.36 electrons, and the two across it 1.76 each on average; O5's p orbital along the axis of Vzz holds 1.36 electrons, and the two across it 1.76 each on average; O7's p orbital along the axis of Vzz holds 1.35 electrons, and the two across it 1.76 each on average. These counts move charge from anions to cations, so they compare only between sites with like neighbours, and to about 0.03 electron. In our tests such counts followed large changes of a gradient, but not always those of about 10%.", "Where the asymmetry is near 1, Vzz's sign and axis say little.", "The remaining notes are on the crystal's structure and ground state.", "The crystal's relaxation moved far from the starting structure."]}, "run_times": {"this_property": ["r²SCAN single point with electric field gradients (24 atoms, 100 k-points): 17 s on 16 vCPUs (Intel Xeon).", "r²SCAN single point (24 atoms, 100 k-points): 25 s on 16 vCPUs (Intel Xeon).", "Together these used 11 vCPU-minutes."]}}